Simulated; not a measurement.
{"formula": "C16H17ClO", "space_group": "P-1", "property": "effective masses", "method": {"name": "r²SCAN+rVV10 without spin–orbit coupling or phonons, as the bare bands' conductivity masses, averaged over each edge's carriers at 300 K", "program": "The DFT code and BoltzTraP2 26.3.1"}, "notes": ["A carrier's mass is the harmonic mean over directions.", "The distance to the next band is the least at one k-point, among the states within 0.1 eV of the edge.", "A density-of-states mass gives the effective density of states at 300 K, and can lie under the conductivity mass where a band isn't parabolic.", "Values are capped at 50 mₑ. A heavier mass is only rough, and the interpolation's noise can make it far too light.", "Coordinates of k are in the reciprocal axes of the conventional cell.", "The remaining notes are on the crystal's structure and ground state.", "In a crystal of molecules, the gap in r²SCAN+rVV10 was typically 35 to 45% narrower than by G₀W₀ in our tests."], "structure": {"cell": {"a": 5.174, "b": 9.329, "c": 12.633, "alpha": 92.87, "beta": 93.46, "gamma": 92.83}, "sites": [["C", "2i", -0.006, 0.1463, 0.1547], ["C", "2i", 0.0275, 0.8187, 0.6464], ["C", "2i", 0.0592, 0.2884, 0.6524], ["C", "2i", 0.0582, 0.2724, 0.4528], ["C", "2i", 0.0539, 0.7385, 0.2535], ["C", "2i", 0.0569, 0.7619, 0.4469], ["C", "2i", 0.1316, 0.2099, 0.2579], ["C", "2i", 0.1456, 0.1802, 0.0585], ["C", "2i", 0.1941, 0.3728, 0.2519], ["C", "2i", 0.1906, 0.3438, 0.0512], ["C", "2i", 0.2287, 0.385, 0.4494], ["C", "2i", 0.2885, 0.8184, 0.2573], ["C", "2i", 0.291, 0.8442, 0.447], ["C", "2i", 0.3477, 0.4318, 0.3516], ["C", "2i", 0.3319, 0.4027, 0.1526], ["C", "2i", 0.4071, 0.8725, 0.3534], ["H", "2i", 0.0396, 0.3029, 0.8216], ["H", "2i", 0.0385, 0.9699, 0.8402], ["H", "2i", 0.0208, 0.9328, 0.6297], ["H", "2i", 0.0068, 0.4236, 0.2443], ["H", "2i", 0.0004, 0.3908, 0.0443], ["H", "2i", 0.042, 0.1351, 0.9856], ["H", "2i", 0.198, 0.8089, 0.8545], ["H", "2i", 0.232, 0.8012, 0.6686], ["H", "2i", 0.2424, 0.3503, 0.6576], ["H", "2i", 0.2795, 0.4508, 0.5213], ["H", "2i", 0.3177, 0.1586, 0.2694], ["H", "2i", 0.3329, 0.1303, 0.0646], ["H", "2i", 0.3015, 0.3725, 0.984], ["H", "2i", 0.3641, 0.5492, 0.353], ["H", "2i", 0.3902, 0.884, 0.5214], ["H", "2i", 0.4089, 0.067, 0.6452], ["H", "2i", 0.4519, 0.6021, 0.6503], ["O", "2i", 0.4533, 0.5364, 0.8441], ["Cl", "2i", 0.4375, 0.8495, 0.1404]], "relaxed_in": "r²SCAN+rVV10", "starting_structure": "a measured one from the Crystallography Open Database"}, "values": {"electron_mass_mₑ": 6.4, "electron_masses_by_direction_mₑ": {"at 20° from the normal to the ac plane": 2.7, "at 20° from a": 12, "at 2° from the normal to the ab plane": "over 50"}, "electron_density_of_states_mass_mₑ": 5.4, "effective_density_of_conduction_states_at_300_K_per_cm3": 3.1e+20, "conduction_bottom_at": "zone-boundary point k = (0, 0.5, −0.5)", "distance_to_the_next_conduction_band_eV": 0.03, "hole_mass_mₑ": 6.0, "hole_masses_by_direction_mₑ": {"at 3° from a": 2.5, "at 10° from [01−1]": 14, "at 11° from [011]": 41}, "hole_density_of_states_mass_mₑ": 6.0, "effective_density_of_valence_states_at_300_K_per_cm3": 3.7e+20, "valence_top_at": "zone-boundary point k = (0.5, 0, −0.5)", "distance_to_the_next_valence_band_eV": 0.01}, "ground_state": {"method": "r²SCAN+rVV10", "program": "dft", "energy_above_hull_meV_per_atom": 146, "magnetic_order": "none"}, "notes_on_the_results": {"notes": ["Electrons, whose edge lies at the zone-boundary point k = (0, 0.5, −0.5): 2.74 mₑ at 20° from the normal to the ac plane, 11.8 at 20° from a and 66 at 2° from the normal to the ab plane, with a harmonic mean of 6.44. Their density-of-states mass, with all bands and valleys, is 5.37 mₑ. At the edge's own wavevector, the next band lies 0.35 eV higher. Among the states within 0.1 eV of the edge, that vertical distance falls to about 0.03 eV.", "The remaining notes are on the crystal's structure and ground state.", "Its volume ends 9% smaller than in the measured structure from which it began. The calculation leaves out thermal and zero-point expansion."], "on_the_method": {"known_error": "We have no test on crystals of molecules or on bands as narrow as its electrons' and holes', whose masses depend strongly on the functional, and whose real carriers often hop as small polarons."}}, "run_times": {"this_property": ["r²SCAN+rVV10 single point with band energies, 5 runs (70 atoms, 16 k-points): from 31 s (bands at 50 k-points) to 1.8 min (bands at 320 k-points) on 16 vCPUs, summing to 4.7 min.", "BoltzTraP2, band interpolation and Boltzmann transport (70 atoms, 8 bands, 456 irreducible k-points): 6 s on 4 vCPUs (AMD EPYC).", "Together these used 76 vCPU-minutes."]}}